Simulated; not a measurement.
{"formula": "Nb2NiP", "space_group": "P2_1/m", "property": "plasma frequency and Fermi velocity", "method": {"name": "r²SCAN", "program": "The DFT code and BoltzTraP2 26.3.1", "known_error": "In our tests on 28 metals, its plasma frequencies missed the measured ones by 13% in the median and were mostly too high, most of all in the magnets Fe and FeSn, at 1.7 and 2.6 times the measured."}, "notes": ["BoltzTraP2 interpolated the bands from 494 irreducible k-points. The sums over the Fermi surface are at 300 K, without spin–orbit coupling. The plasma frequency is Drude's, unscreened. All electrons are taken to have one mean free path λ, which isn't calculated. Correlations that make electrons heavier are left out."], "values": {"plasma_frequency_eV": 3.37, "rms_fermi_velocity_1e5_m_per_s": 3.46, "resistivity_times_mean_free_path_1e-16_ohm_m2": 15.7, "lowest_plasma_frequency_eV": 2.79, "highest_plasma_frequency_eV": 3.92, "resistivity_times_mean_free_path_along_best_axis_1e-16_ohm_m2": 11.5, "resistivity_times_mean_free_path_along_worst_axis_1e-16_ohm_m2": 23.2}, "structure": {"cell": {"a": 5.009, "b": 3.507, "c": 7.008, "beta": 110.08}, "sites": [["Nb", "2e", 0.1914, 0.25, 0.4255], ["Nb", "2e", 0.1985, 0.25, 0.9241], ["Ni", "2e", 0.6401, 0.25, 0.7829], ["P", "2e", 0.6396, 0.25, 0.2841]], "relaxed_in": "r²SCAN", "starting_structure": "a calculated one from the Alexandria database"}, "ground_state": {"method": "r²SCAN", "program": "dft", "energy_above_hull_meV_per_atom": 0, "magnetic_order": "none"}, "notes_on_the_results": {"notes": ["The plasma frequency is 3.92 eV along b, 3.31 at 5° from the normal to the bc plane and 2.79 at 5° from c, with a root mean square of 3.37. On their own k-mesh, these sums have 0.53 states per eV and atom at the Fermi level.", "The resistivity times λ is 11.5 × 10⁻¹⁶ Ω m² along b, 16.4 at 7° from the normal to the bc plane and 23.2 at 7° from c, with a harmonic mean of 15.7."]}, "run_times": {"this_property": ["r²SCAN single point with band energies, 3 runs (8 atoms, 378 k-points): from 7 s (bands at 180 k-points) to 13 s (bands at 320 k-points) on 16 vCPUs (AMD EPYC), summing to 32 s.", "BoltzTraP2, band interpolation and Boltzmann transport, 2 runs (8 atoms, 5 bands): 4 s (180 irreducible k-points) and 5 s (494 irreducible k-points) on 4 vCPUs (Intel Xeon).", "Together these used 9.1 vCPU-minutes."]}}